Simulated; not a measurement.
{"formula": "Y4RuIr", "space_group": "C2/c", "property": "plasma frequency and Fermi velocity", "method": {"name": "r²SCAN", "program": "The DFT code and BoltzTraP2 26.3.1", "known_error": "In our tests on 28 metals, its plasma frequencies missed the measured ones by 13% in the median and were mostly too high, most of all in the magnets Fe and FeSn, at 1.7 and 2.6 times the measured."}, "notes": ["BoltzTraP2 interpolated the bands from 1499 irreducible k-points. The sums over the Fermi surface are at 300 K, without spin–orbit coupling. The plasma frequency is Drude's, unscreened. All electrons are taken to have one mean free path λ, which isn't calculated. Correlations that make electrons heavier are left out."], "structure": {"cell": {"a": 8.97, "b": 12.962, "c": 6.344, "beta": 125.11}, "sites": [["Y", "8f", 0.1323, 0.1765, 0.0998], ["Y", "8f", 0.196, 0.4374, 0.2641], ["Ru", "4e", 0, 0.0008, 0.25], ["Ir", "4e", 0, 0.6351, 0.25]], "relaxed_in": "r²SCAN", "starting_structure": "a calculated one from the Alexandria database"}, "values": {"plasma_frequency_eV": 2.09, "rms_fermi_velocity_1e5_m_per_s": 2.71, "resistivity_times_mean_free_path_1e-16_ohm_m2": 33.1, "lowest_plasma_frequency_eV": 1.65, "highest_plasma_frequency_eV": 2.4, "resistivity_times_mean_free_path_along_best_axis_1e-16_ohm_m2": 25.7, "resistivity_times_mean_free_path_along_worst_axis_1e-16_ohm_m2": 49.3}, "ground_state": {"method": "r²SCAN", "program": "dft", "energy_above_hull_meV_per_atom": 10, "magnetic_order": "none"}, "notes_on_the_results": {"notes": ["The plasma frequency is 2.40 eV at 6° from the normal to the bc plane, 2.14 at 6° from c and 1.65 along b, with a root mean square of 2.09. On their own k-mesh, these sums have 0.57 states per eV and atom at the Fermi level.", "The resistivity times λ is 25.7 × 10⁻¹⁶ Ω m² at 7° from the normal to the bc plane, 31.8 at 7° from c and 49.3 along b, with a harmonic mean of 33.1."]}, "run_times": {"this_property": ["r²SCAN single point with band energies, 8 runs (12 atoms, 150 k-points): from 13 s (bands at 77 k-points) to 38 s (bands at 749 k-points) on 16 vCPUs (AMD EPYC), summing to 3.6 min.", "BoltzTraP2, band interpolation and Boltzmann transport, 4 runs (12 atoms, 8 bands): from 4 s (77 irreducible k-points) to 12 s (1,499 irreducible k-points) on 4 vCPUs (AMD EPYC), summing to 25 s.", "Together these used 59 vCPU-minutes."]}}